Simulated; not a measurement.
{"material": "amorphous Ta₈₁Pb₁₉ oxide", "family": "optical oxide films and glasses", "design": {"base": "Ta", "second": "Pb", "second_percent": 19, "third": null, "third_percent": 0, "fourth": null, "fourth_percent": 0}, "nominal_atomic_percent": {"O": 68.9, "Pb": 5.91, "Ta": 25.19}, "method": "One cell of this glass, which learned potentials quenched from the melt and DFT then relaxed. One cell's values scatter about the glass's. Springs kept the hot anions from pairing. So fast a quench leaves more disorder than a real glass has, and the composition may really crystallise or unmix. VASP then calculated the cells in r²SCAN+rVV10 at one k-point, without spin. A cell counts as relaxed if no force is over 0.15 eV/Å. A learned potential proposes how the ions follow a strain or a field, and directions in which it slides are pinned. That can leave one cell's modulus a fifth too high. The moduli are Voigt's averages, an upper bound. Neighbours are counted within 1.32 times the cation's usual distance to its three nearest anions, and their means are over the cations. The mean bond length averages each kind of bond's median. The formation energy is from the elements' crystals and molecules, whose runs had their own cutoff and k-meshes, with no correction. The electrons' responses are plain r²SCAN's. The spectrum is of independent electrons on a finer mesh, with the empty bands raised by HSE06's shift. Tauc's line is fitted where α is 30,000 to 200,000 per cm, and no gap is given where it ends well below the cells' lowest transitions. The index is at 633 nm, from ε∞ in a finite field, with that spectrum's dispersion.", "check_against_measurements": {"summary": "Against measurements on dense films and bulk glasses of oxides and oxynitrides, this method's mean error, and its root-mean-square error in a change, were: density 1% low and 5% (45 cases); Young's modulus 18% low and 21% (29 cases); index 1% high and 3% (34 cases); dielectric constant κ 3% low and 37% (76 cases); Tauc gap 13% low and 23% (31 cases, and 1 with no value). Over amorphous materials of all sorts, they were 1% high and 2% for 50 bond lengths, and 1% high and 13% for 53 coordination numbers. No formation energy or thermal conductivity was compared.", "properties": {"density": {"bar": "met", "least_change_taken_as_resolved": "12%"}, "Young's modulus": {"bar": "missed, with an error in a change of 21% (23% among films), against a bar of 11% and 64% for predicting no change", "least_change_taken_as_resolved": "26%"}, "refractive index": {"bar": "missed, with an error in a change of 4.1% among films, against a bar of 3.5% and 19% for predicting no change", "least_change_taken_as_resolved": "7%"}, "dielectric constant κ": {"bar": "missed, with an error in a change of 37% (45% among films), against a bar of 15% and 90% for predicting no change", "least_change_taken_as_resolved": "57%"}, "Tauc gap": {"bar": "missed, with an error in a change of 23%, against a bar of 9% and 39% for predicting no change", "least_change_taken_as_resolved": "26%"}, "mean bond length": {"bar": "missed, with an error in a change of 2.7% among films, against a bar of 2% and 22% for predicting no change", "least_change_taken_as_resolved": "4%"}, "mean coordination number": {"bar": "missed, with an error in a change of 13% (15% among films), against a bar of 10% and 69% for predicting no change", "least_change_taken_as_resolved": "17%"}}}, "atoms_in_the_cell": {"O": 71, "Pb": 6, "Ta": 26}, "density_g_per_cm3": 7.455, "youngs_modulus_gpa": 58.997, "mean_coordination": 5.562, "mean_bond_length_angstrom": 2.066, "formation_energy_ev_per_atom": -2.828, "bulk_modulus_gpa": 50.423, "shear_modulus_gpa": 22.604, "failures": [], "structure_from_the_learned_potential": {"cubic_cell_side_angstrom": 11.693, "positions_angstrom": {"O": [[0.917, 9.835, 8.696], [4.963, 9.431, 6.789], [6.728, 11.494, 10.33], [0.158, 10.572, 4.04], [5.035, 2.761, 0.023], [0.124, 7.788, 10.268], [0.794, 1.431, 7.841], [0.223, 11.439, 11.2], [4.188, 5.662, 8.627], [0.283, 8.23, 6.361], [10.217, 2.406, 9.735], [8.04, 0.229, 6.029], [5.342, 8.556, 1.165], [10.513, 6.48, 8.403], [0.929, 7.331, 1.307], [5.177, 3.604, 5.417], [1.394, 6.638, 7.941], [5.325, 3.212, 8.344], [8.186, 10.073, 3.199], [2.378, 4.399, 3.552], [2.313, 6.158, 10.358], [2.902, 11.44, 2.93], [5.874, 11.037, 4.644], [9.998, 9.03, 7.928], [8.43, 4.477, 0.823], [6.308, 5.599, 3.67], [2.779, 11.379, 8.753], [9.234, 0.704, 3.762], [7.744, 2.673, 10.96], [7.553, 7.431, 2.135], [0.547, 4.054, 8.572], [7.236, 4.636, 7.473], [10.355, 8.1, 3.327], [1.643, 4.943, 0.826], [10.387, 10.596, 1.826], [9.981, 3.944, 7.107], [4.979, 8.056, 3.827], [6.979, 8.329, 5.574], [5.452, 6.192, 6.325], [0.454, 0.898, 2.24], [9.458, 9.693, 5.533], [2.873, 0.422, 11.265], [8.833, 4.602, 9.504], [2.968, 4.264, 7.031], [6.276, 4.775, 10.376], [1.423, 7.047, 4.006], [10.913, 5.2, 11.304], [7.908, 7.148, 8.097], [7.697, 9.999, 7.515], [0.672, 5.041, 5.735], [1.51, 2.087, 4.463], [9.256, 6.606, 5.988], [11.324, 11.018, 6.746], [9.406, 11.497, 8.979], [8.273, 3.853, 4.874], [2.764, 3.482, 9.957], [9.956, 1.435, 6.812], [11.63, 4.921, 2.98], [5.406, 0.462, 7.395], [2.613, 9.335, 11.252], [6.295, 3.281, 2.33], [2.16, 11.405, 5.728], [10.526, 2.453, 0.631], [9.096, 0.351, 0.072], [7.099, 1.828, 4.325], [3.169, 7.514, 5.995], [10.651, 2.829, 4.567], [5.66, 5.579, 0.957], [6.55, 0.049, 1.865], [7.672, 1.89, 8.59], [3.597, 6.638, 2.142]], "Pb": [[7.368, 9.77, 0.872], [4.898, 6.675, 10.489], [2.775, 2.653, 0.452], [4.663, 1.056, 9.522], [9.306, 6.12, 3.286], [3.165, 9.207, 1.862]], "Ta": [[6.226, 10.861, 6.519], [4.813, 4.537, 7.082], [11.039, 2.702, 8.113], [9.474, 11.079, 7.138], [8.224, 0.771, 10.139], [1.363, 11.388, 7.372], [2.327, 4.867, 8.847], [6.425, 3.854, 0.506], [1.93, 5.909, 2.493], [9.05, 2.015, 5.12], [8.471, 8.245, 6.682], [5.768, 7.03, 2.291], [11.645, 8.081, 8.379], [6.525, 3.801, 4.134], [7.243, 0.023, 3.521], [0.747, 6.374, 11.441], [10.887, 0.452, 0.903], [9.666, 3.782, 11.314], [10.129, 9.84, 3.641], [0.637, 3.818, 4.31], [9.08, 5.559, 7.686], [5.03, 7.882, 5.668], [1.909, 10.791, 10.448], [1.411, 6.863, 5.891], [7.115, 3.623, 9.065], [1.472, 0.281, 3.852]]}}, "structure_relaxed_by_dft": {"cubic_cell_side_angstrom": 11.642, "positions_angstrom": {"O": [[0.919, 9.793, 8.668], [4.929, 9.41, 6.783], [6.707, 11.385, 10.277], [0.177, 10.536, 4.019], [4.996, 2.715, 0.02], [0.11, 7.786, 10.249], [0.815, 1.446, 7.794], [0.216, 11.392, 11.129], [4.177, 5.652, 8.588], [0.253, 8.208, 6.329], [10.164, 2.383, 9.709], [7.999, 0.245, 5.999], [5.326, 8.523, 1.128], [10.458, 6.453, 8.377], [0.899, 7.298, 1.321], [5.144, 3.569, 5.402], [1.388, 6.634, 7.921], [5.279, 3.194, 8.329], [8.149, 10.002, 3.16], [2.402, 4.381, 3.564], [2.308, 6.153, 10.308], [2.95, 11.406, 2.906], [5.836, 10.981, 4.598], [9.938, 9.003, 7.89], [8.362, 4.46, 0.83], [6.283, 5.596, 3.67], [2.789, 11.318, 8.723], [9.211, 0.663, 3.717], [7.7, 2.652, 10.916], [7.548, 7.386, 2.098], [0.529, 4.063, 8.577], [7.18, 4.613, 7.436], [10.311, 8.048, 3.314], [1.669, 4.922, 0.806], [10.371, 10.526, 1.805], [9.926, 3.917, 7.07], [4.954, 8.072, 3.794], [6.951, 8.338, 5.537], [5.438, 6.182, 6.284], [0.487, 0.895, 2.224], [9.416, 9.669, 5.502], [2.866, 0.398, 11.234], [8.79, 4.578, 9.461], [2.942, 4.247, 6.997], [6.234, 4.761, 10.347], [1.4, 7.039, 3.977], [10.85, 5.188, 11.266], [7.863, 7.12, 8.064], [7.656, 9.971, 7.492], [0.643, 5.021, 5.729], [1.542, 2.07, 4.479], [9.207, 6.569, 5.948], [11.295, 10.961, 6.719], [9.396, 11.44, 8.959], [8.253, 3.838, 4.863], [2.767, 3.45, 9.923], [9.917, 1.419, 6.786], [11.605, 4.89, 2.956], [5.354, 0.503, 7.338], [2.613, 9.247, 11.195], [6.244, 3.274, 2.328], [2.192, 11.331, 5.695], [10.473, 2.453, 0.655], [9.037, 0.348, 0.107], [7.094, 1.823, 4.265], [3.15, 7.489, 5.969], [10.626, 2.789, 4.533], [5.608, 5.557, 0.969], [6.52, 0.035, 1.808], [7.616, 1.853, 8.556], [3.591, 6.622, 2.141]], "Pb": [[7.38, 9.715, 0.807], [4.786, 6.716, 10.495], [2.759, 2.597, 0.494], [4.624, 1.058, 9.507], [9.25, 6.065, 3.222], [3.157, 9.181, 1.881]], "Ta": [[6.19, 10.846, 6.48], [4.8, 4.532, 7.053], [10.995, 2.693, 8.082], [9.443, 11.033, 7.115], [8.188, 0.748, 10.103], [1.384, 11.339, 7.336], [2.326, 4.839, 8.813], [6.377, 3.839, 0.504], [1.926, 5.871, 2.48], [9.014, 1.989, 5.082], [8.445, 8.225, 6.651], [5.752, 7.013, 2.282], [11.6, 8.033, 8.348], [6.496, 3.788, 4.127], [7.206, 0.009, 3.468], [0.731, 6.358, 11.393], [10.847, 0.459, 0.9], [9.611, 3.765, 11.263], [10.092, 9.795, 3.614], [0.653, 3.793, 4.305], [9.018, 5.536, 7.641], [5.009, 7.879, 5.642], [1.9, 10.708, 10.401], [1.391, 6.845, 5.853], [7.059, 3.595, 9.041], [1.51, 0.275, 3.837]]}}, "run_times": ["melt and quench on the learned potential PET-MAD-S 1.6 (with VASP's single points, to correct its pressure), 6 runs (96 to 103 atoms): 8,019 to 9,516 s each on 4 vCPUs (AMD EPYC).", "r²SCAN+rVV10 relaxation in VASP, 6 runs (96 to 103 atoms): 730 to 2,303 s each on 16 vCPUs (AMD EPYC, Intel Xeon).", "r²SCAN response to a field in VASP, 4 runs (103 atoms): 1,841 to 3,340 s each on 16 vCPUs (AMD EPYC).", "r²SCAN+rVV10 force constants in VASP, 4 runs (103 atoms): 529 to 945 s each on 16 vCPUs (AMD EPYC, Intel Xeon).", "r²SCAN+rVV10 elastic constants in VASP, 6 runs (96 to 103 atoms): 792 to 1,436 s each on 16 vCPUs (AMD EPYC, Intel Xeon).", "HSE06 levels in VASP, 4 runs (103 atoms): 267 to 372 s each on 16 vCPUs (AMD EPYC, Intel Xeon).", "r²SCAN optical spectrum in VASP, 4 runs (103 atoms): 509 to 988 s each on 16 vCPUs (AMD EPYC, Intel Xeon).", "r²SCAN response to a field in VASP (again, by damped steps, as the Born charges had missed their sum rule), 3 runs (103 atoms): 4,664 to 5,700 s each on 16 vCPUs (AMD EPYC)."]}